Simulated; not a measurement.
{"formula": "Na2Cu2ThS4", "space_group": "C2/m", "property": "Bader charges", "method": {"name": "r²SCAN, with Bader's analysis of the density", "program": "our DFT code", "known_error": "In our tests on over 100 crystals, our DFT code's and VASP's mean charges of an element differed by 0.01 e in the median, and by about 0.3 e at most, in perchlorates, where our DFT code's match a calculation with all the electrons."}, "notes": ["Sites are numbered by element in the order of the structure's list, and are given only where an element's atoms differ by 0.05 e or more.", "A Bader charge is not an oxidation state: in a salt it's usually smaller, and in an alloy it also counts how the atoms share the space.", "Our own script averages the atoms' charges, and gives any maximum of the density on a bond between two like atoms of a non-metal or metalloid to those atoms.", "The values leave out spin–orbit coupling.", "The remaining notes are on the crystal's structure and ground state.", "r²SCAN puts Cu's and Ag's filled d levels too high, so such a compound's gap is typically 0.6 to 1.1 eV too narrow, and can close."], "structure": {"cell": {"a": 14.318, "b": 3.926, "c": 7.429, "beta": 115.57}, "sites": [["Na", "4i", 0.1351, 0, 0.5737], ["Cu", "4i", 0.3171, 0, 0.0119], ["Th", "2a", 0, 0, 0], ["S", "4i", 0.2148, 0, 0.1941], ["S", "4i", 0.4885, 0, 0.2564]], "relaxed_in": "r²SCAN", "starting_structure": "a calculated one, made by putting other elements into a structure from the Materials Project or the Crystallography Open Database and relaxing it with the learned potential PET-OMat"}, "values": {"mean_charges_e": {"Na": 0.88, "Cu": 0.42, "Th": 2.27, "S": -1.22}, "charges_of_unlike_sites_e": {"S1": -1.17, "S2": -1.27}, "mean_basin_volumes_Å3": {"Na": 10.2, "Cu": 13.3, "Th": 20.0, "S": 30.4}}, "ground_state": {"method": "r²SCAN", "program": "our DFT code", "energy_above_hull_meV_per_atom": 28, "magnetic_order": "none"}, "run_times": {"this_property": ["Our DFT code, r²SCAN single point with Bader charges (9 atoms, 200 k-points): 24 s on 4 vCPUs (Intel Xeon)."]}}